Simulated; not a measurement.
{"material": "amorphous InGaZnO₄", "defect": "interstitial Ru", "method": "These results are calculated by density functional theory, in the hybrid HSE06 unless a key names another functional. The film is modelled by 6 periodic cells, with no surface, which were chosen from 8 for a low energy and a wide gap. First the learned potential PET-MAD-S 1.6 quenched them from the melt at about 60 K/ps, with springs to keep hot anions from pairing. r²SCAN then aged each by keeping whichever of over 100 local disturbances lowered it, and r²SCAN+rVV10 relaxed it to zero stress. Plain r²SCAN then relaxed its atoms once more. Each site is a random hollow of a cell. The film only relaxes about the defect, and isn't melted or annealed with it, so an impurity that was there during growth may be bonded otherwise. The search can move the defect by a bond or more, and to another place at each charge. Our plane-wave PAW DFT code relaxed each charge at fixed volume and spin, first in r²SCAN (500 eV) from distorted starts and from the neighbouring charges' structures, and then in HSE06 (450 eV) from the best of those, at the k-point (¼, ¼, ¼), with Γ too for the band edges. Spin–orbit coupling and zero-point motion are left out. Charged cells have Kumagai and Oba's correction, and vertical levels that of Gake et al., both in our own code, with the film's dielectric constants from perturbation theory in r²SCAN, at Γ in one to three of its cells.", "known_error": "In our tests, mostly on vacancies, H and main-group guests in oxides and nitrides, a site's thermodynamic level in HSE06 moved by 0.05 eV in VASP at the same structures (root mean square), by 0.2 in a cell four times as large, and by 0.2 with 60% more starts, which moved a mean of six sites by 0.1. Most hardly moved, and a few by 1 eV or more. Those starts moved HSE06's vertical levels by 0.4 eV, and formation energies in both HSE06 and r²SCAN by 0.2, apart from two sites in Si₃N₄. Where we compared them, HSE06's gaps of such cells lay from about 1.5 eV under measured ones (SiO₂ and AlN) to about 1 over (Nb₂O₅), so whether a level near an edge is in a real film's gap isn't settled.", "check_against_measurements": "In HSE06, eleven vertical levels in amorphous oxides were 0.9 eV from measured absorption, photoemission and detrapping energies (root mean square), which misses our bar of 0.6, though an absorption also has the attraction that these leave out. The error in a change was 1.2 eV, against 2.1 for predicting none. HSE06's thermodynamic levels in two silicate glasses failed against redox potentials in melts: under 80% of pairs were in order, and changes were worse than predicting none. A melt compensates each charge and these cells don't, and the errors follow the defect's charge, by about 1 eV for each unit.", "definitions": "A level is the Fermi level at which two relaxed charges are equal in energy, whatever barrier lies between them. A vertical level keeps the atoms of its first charge, and has no attraction between electron and hole. Each method's edges are its own highest filled and lowest empty levels of the same cell with nothing added. They can be tail states, and they and the film's own traps can lie on the miscoordinated atoms that a fast quench leaves. U is the level at which a charge gains an electron less that at which it loses one. It is given only at sites where every carrier is on or beside the defect, and the spin on the Ru changes in both steps with no bond between anions made or broken, so its mean needn't be the difference of the mean levels. A carrier counts as spread if under about half of it lies in a sphere of 15 atoms' volume. So small a cell can't hold a shallow, hydrogen-like state. A state with no unpaired electron is spin-restricted. Each method has its own state of each charge, which is the lowest that it found, except that one with a spread carrier has to be 0.7 eV lower to count, and one with a carrier trapped elsewhere 0.5 eV. Charges that weren't tried can be lower, as the film itself can trap further carriers. A bond is any contact within 0.45 Å of the covalent radii's sum that no third atom bridges at over 80°. Formation energies have the Fermi level at the method's own valence edge, and exchange atoms with hcp Ru. They leave out what the glass itself gained, where undoing the defect shows a gain. If the Ru held all the change, its formal valence would be the charge. An atom's spin or share is that in its Voronoi cell.", "charges_tried": ["+3", "+2", "+1", "0"], "charges_left_out_as_too_large_for_the_cell": ["+6", "+5", "+4"], "site": "3 of 6", "place_angstrom": [3.83, 7.46, 8.04], "the_host_cells_atoms_by_number_of_bonds_in_r2scan": {"Ga": {"4": 9, "5": 6}, "In": {"5": 5, "6": 10}, "O": {"3": 24, "4": 36}, "Zn": {"4": 10, "5": 5}}, "structure_before_relaxing_made_from_the_r2scan_host": {"lattice_angstrom": [[11.193, -0.262, -0.136], [-0.263, 10.803, -0.078], [-0.131, -0.079, 10.673]], "positions_angstrom": {"Ga1": [0.13, 7.38, 0.63], "Ga2": [2.57, 9.74, 6.59], "Ga3": [3.86, 1.04, 4.49], "Ga4": [5.54, 6.13, 0.78], "Ga5": [6.96, 1.76, 7.5], "Ga6": [9.32, 9.32, 11.38], "Ga7": [7.17, 3.53, 2.09], "Ga8": [4.3, 9.15, 3.38], "Ga9": [9.48, 0.46, 6.67], "Ga10": [1.56, 3.1, 3.45], "Ga11": [9.74, 8.74, 3.86], "Ga12": [3.21, 8.13, 0.65], "Ga13": [6.94, 7.1, 3.56], "Ga14": [5.36, 2.3, 10.32], "Ga15": [8.97, 8.47, 6.85], "In16": [2.09, 1.77, 6.79], "In17": [7.76, 2.2, 4.61], "In18": [4.68, 3.79, 7.03], "In19": [1.55, 6.71, 3.29], "In20": [4.29, 6.9, 5.77], "In21": [10.52, 3.91, 1.05], "In22": [4.56, 4.21, 3.6], "In23": [0.8, 10.43, 9.0], "In24": [10.08, 5.67, 8.34], "In25": [3.47, 1.12, 1.37], "In26": [7.38, 5.16, 6.05], "In27": [1.71, 4.87, 6.41], "In28": [4.36, 10.01, 8.98], "In29": [6.05, 9.75, 5.97], "In30": [10.47, 2.58, 8.89], "O31": [6.67, 5.79, 10.16], "O32": [5.87, 8.57, 9.52], "O33": [6.16, 5.68, 4.44], "O34": [0.9, 1.2, 2.87], "O35": [2.98, 0.22, 8.07], "O36": [9.38, 7.53, 10.98], "O37": [10.04, 7.03, 6.79], "O38": [8.85, 4.21, 4.88], "O39": [2.71, 8.86, 9.72], "O40": [5.22, -0.16, 4.45], "O41": [5.42, 5.82, 7.2], "O42": [2.51, 4.77, 2.8], "O43": [8.6, 4.72, 1.95], "O44": [3.66, 4.84, 5.39], "O45": [9.15, 9.92, 8.02], "O46": [8.77, 7.16, 3.83], "O47": [5.62, 4.69, 1.85], "O48": [3.22, 7.77, 4.12], "O49": [0.42, 6.83, 9.6], "O50": [-0.2, 3.56, 3.12], "O51": [3.35, 2.34, 3.22], "O52": [8.77, 1.85, 7.92], "O53": [-0.13, 6.12, 1.99], "O54": [9.45, 4.27, 9.84], "O55": [0.45, 5.91, 4.91], "O56": [8.03, 5.49, 7.95], "O57": [7.86, 10.2, 0.2], "O58": [9.86, 1.55, 5.19], "O59": [4.2, 8.91, 6.79], "O60": [9.37, 9.59, 5.44], "O61": [5.9, 2.95, 8.68], "O62": [3.92, 3.08, 0.32], "O63": [7.15, 2.77, 0.35], "O64": [11.04, 4.04, 7.35], "O65": [5.83, 8.32, 4.36], "O66": [7.58, 0.6, 5.98], "O67": [0.3, 1.29, 7.91], "O68": [6.65, 3.17, 6.26], "O69": [9.58, 9.92, 2.47], "O70": [3.78, 6.37, 0.36], "O71": [10.19, 1.86, 0.18], "O72": [6.25, 0.13, 8.1], "O73": [2.97, 10.47, 2.74], "O74": [1.63, 8.0, 1.54], "O75": [8.46, 1.89, 2.61], "O76": [1.28, 3.08, 5.32], "O77": [-0.26, 9.97, 10.75], "O78": [1.03, 9.05, 7.35], "O79": [1.89, 1.07, 10.51], "O80": [2.33, 6.77, 6.89], "O81": [4.07, 2.02, 6.03], "O82": [2.71, 3.54, 7.93], "O83": [0.37, 8.59, 4.12], "O84": [4.63, 8.82, 1.57], "O85": [7.16, 8.22, 7.02], "O86": [6.14, 2.79, 3.45], "O87": [6.78, 7.31, 1.72], "O88": [5.08, 0.62, 0.07], "O89": [1.14, 3.99, 0.0], "O90": [2.34, 0.1, 5.33], "Zn91": [9.83, 5.36, 3.58], "Zn92": [2.28, 2.82, 9.67], "Zn93": [7.39, 9.79, 8.87], "Zn94": [10.49, 3.36, 5.53], "Zn95": [0.44, 1.03, 1.0], "Zn96": [2.74, 4.76, 0.84], "Zn97": [8.29, 6.26, 0.84], "Zn98": [6.44, 6.92, 8.48], "Zn99": [6.34, 9.05, 0.74], "Zn100": [7.48, 4.16, 9.4], "Zn101": [1.2, 10.24, 3.52], "Zn102": [8.39, 1.27, 0.77], "Zn103": [10.22, 1.29, 3.25], "Zn104": [0.48, 7.66, 5.94], "Zn105": [1.86, 7.53, 8.55], "Ru106": [3.83, 7.46, 8.04]}}, "gap_in_hse06_ev": 2.7, "gap_in_r2scan_ev": 1.5, "levels": [{"charges": "+3/+2", "above_valence_edge_in_hse06_ev": 1.9, "below_conduction_edge_in_hse06_ev": 0.81, "above_valence_edge_in_r2scan_ev": 1.14}, {"charges": "+2/+1", "above_valence_edge_in_hse06_ev": 3.24, "below_conduction_edge_in_hse06_ev": -0.54, "above_valence_edge_in_r2scan_ev": 2.26, "notes_on_hse06": ["Here it lies above the conduction edge, so charge +1 is at best metastable."]}, {"charges": "+1/0", "above_valence_edge_in_hse06_ev": 2.96, "below_conduction_edge_in_hse06_ev": -0.25, "above_valence_edge_in_r2scan_ev": 1.83, "notes_on_hse06": ["Here it lies above the conduction edge, so charge 0 is at best metastable."]}, {"charges": "+2/0", "above_valence_edge_in_hse06_ev": 3.1, "below_conduction_edge_in_hse06_ev": -0.4, "above_valence_edge_in_r2scan_ev": 2.04, "notes_on_hse06": ["Here it lies above the conduction edge, so charge 0 is at best metastable."]}], "vertical_levels": [{"from_charge": "+2", "to_charge": "+3", "above_valence_edge_in_hse06_ev": 0.86, "below_conduction_edge_in_hse06_ev": 1.84}, {"from_charge": "+1", "to_charge": "+2", "above_valence_edge_in_hse06_ev": 1.71, "below_conduction_edge_in_hse06_ev": 0.99}, {"from_charge": "0", "to_charge": "+1", "above_valence_edge_in_hse06_ev": 1.62, "below_conduction_edge_in_hse06_ev": 1.08}], "u_by_charge_in_hse06_ev": {"+2": 1.34, "+1": -0.28}, "states_in_hse06": [{"charge": "+3", "unpaired_electrons": 3, "carriers": "on or beside the defect", "lowest_of_the_charges_tried_at_fermi_levels": "below 1.90 eV", "formation_energy_in_r2scan_ev": -1.1, "correction_included_in_hse06_ev": 1.97, "bonds_of_the_added_Ru": "O at 1.89, O at 1.99, O at 2.05, O at 2.14, O at 2.47 Å", "atoms_with_most_spin": [{"atom": "Ru106", "spin": 2.34}, {"atom": "O80", "spin": 0.22, "from_the_added_atom_angstrom": 1.9, "bonds": "Ru at 1.89, Zn at 1.94, In at 2.11 Å"}, {"atom": "O32", "spin": 0.15, "from_the_added_atom_angstrom": 2.0, "bonds": "Ru at 1.99, Zn at 2.06, Zn at 2.19, In at 2.27 Å"}], "other_minima": [{"uncorrected_energy_over_this_in_hse06_ev": 0.01, "unpaired_electrons": 1}, {"uncorrected_energy_over_this_in_hse06_ev": 0.92, "unpaired_electrons": 5}], "unpaired_electrons_tried_in_either_method": [1, 3, 5], "starts": {"HSE06": 3, "r²SCAN": 13}, "largest_force_ev_per_angstrom": 0.023, "relaxed_positions_of_atoms_that_moved_over_0.15_angstrom": {"Ga1": [0.06, 7.38, 0.78], "In20": [4.57, 6.89, 5.53], "In23": [0.52, 10.54, 8.87], "In26": [7.61, 5.06, 5.96], "In27": [1.81, 4.9, 6.55], "In28": [4.26, 10.2, 9.06], "O32": [5.47, 8.33, 9.49], "O33": [6.25, 5.76, 4.57], "O36": [9.35, 7.57, 11.21], "O38": [9.0, 4.21, 4.78], "O39": [2.84, 8.63, 9.66], "O41": [5.23, 6.03, 7.43], "O45": [9.42, 9.97, 7.99], "O49": [0.16, 6.81, 9.72], "O55": [0.81, 6.07, 5.14], "O57": [7.79, 10.14, 0.06], "O67": [0.29, 1.41, 7.79], "O69": [9.48, 10.04, 2.42], "O80": [2.57, 6.51, 7.68], "O85": [7.25, 8.45, 7.32], "Zn91": [9.74, 5.38, 3.42], "Zn93": [7.57, 10.0, 8.76], "Zn98": [6.75, 6.88, 8.47], "Zn104": [0.27, 7.78, 5.81], "Zn105": [1.36, 7.69, 8.64], "Ru106": [4.06, 7.22, 8.61]}}, {"charge": "+2", "unpaired_electrons": 0, "carriers": "on or beside the defect", "lowest_of_the_charges_tried_at_fermi_levels": "above 1.90 eV", "formation_energy_in_r2scan_ev": 0.04, "correction_included_in_hse06_ev": 1.03, "bonds_of_the_added_Ru": "O at 2.12, O at 2.16, O at 2.16, O at 2.17, O at 2.18, O at 2.42 Å", "other_minima": [{"uncorrected_energy_over_this_in_hse06_ev": 0.18, "unpaired_electrons": 2}, {"uncorrected_energy_over_this_in_hse06_ev": 0.73, "unpaired_electrons": 4}], "unpaired_electrons_tried_in_either_method": [0, 2, 4], "starts": {"HSE06": 3, "r²SCAN": 17}, "largest_force_ev_per_angstrom": 0.011, "relaxed_positions_of_atoms_that_moved_over_0.15_angstrom": {"In20": [4.4, 6.83, 5.61], "In23": [0.65, 10.49, 8.92], "In26": [7.52, 5.06, 5.96], "In28": [4.3, 10.24, 9.12], "O32": [5.6, 8.53, 9.58], "O39": [2.82, 8.76, 9.66], "O41": [5.21, 5.96, 7.39], "O49": [0.23, 6.81, 9.66], "O55": [0.63, 5.99, 5.03], "O59": [4.18, 8.72, 6.89], "O70": [3.89, 6.4, 0.06], "O80": [2.57, 6.62, 7.26], "O85": [7.21, 8.36, 7.26], "O88": [5.09, 0.72, 0.18], "Zn98": [6.65, 6.86, 8.47], "Zn104": [0.32, 7.75, 5.84], "Zn105": [1.51, 7.55, 8.56], "Ru106": [4.07, 7.37, 8.57]}}, {"charge": "+1", "unpaired_electrons": 1, "carriers": "on or beside the defect", "formation_energy_in_r2scan_ev": 2.29, "correction_included_in_hse06_ev": 0.4, "bonds_of_the_added_Ru": "O at 2.14, O at 2.15, O at 2.20, O at 2.42, Zn at 2.48, Zn at 2.58 Å", "atoms_with_most_spin": [{"atom": "Ru106", "spin": 0.83}], "other_minima": [{"uncorrected_energy_over_this_in_hse06_ev": -0.01, "unpaired_electrons": 5, "carriers": "some away from the defect"}, {"uncorrected_energy_over_this_in_hse06_ev": 0.05, "unpaired_electrons": 3}], "unpaired_electrons_tried_in_either_method": [1, 3, 5], "starts": {"HSE06": 3, "r²SCAN": 16}, "largest_force_ev_per_angstrom": 0.018, "relaxed_positions_of_atoms_that_moved_over_0.15_angstrom": {"In20": [4.38, 6.79, 5.64], "In26": [7.39, 5.03, 5.98], "In28": [4.28, 10.25, 9.16], "O32": [5.62, 8.64, 9.64], "O39": [2.57, 9.13, 9.9], "O41": [5.52, 5.7, 7.08], "O55": [0.66, 6.02, 5.09], "O56": [8.07, 5.35, 7.87], "O59": [4.22, 8.73, 6.83], "O70": [3.88, 6.5, 0.09], "O80": [2.73, 6.55, 7.29], "O85": [7.17, 8.27, 7.23], "O88": [5.1, 0.76, 0.19], "Zn98": [6.63, 6.73, 8.39], "Zn104": [0.33, 7.78, 5.88], "Zn105": [1.68, 7.54, 8.61], "Ru106": [4.16, 7.45, 8.61]}}, {"charge": "0", "unpaired_electrons": 0, "carriers": "on or beside the defect", "formation_energy_in_r2scan_ev": 4.13, "bonds_of_the_added_Ru": "O at 2.14, O at 2.17, O at 2.20, O at 2.28, Zn at 2.45, Ga at 2.64, In at 2.66, Zn at 2.69 Å", "other_minima": [{"uncorrected_energy_over_this_in_hse06_ev": -0.14, "unpaired_electrons": 4, "carriers": "some away from the defect"}, {"uncorrected_energy_over_this_in_hse06_ev": 0.1, "unpaired_electrons": 2, "carriers": "some away from the defect"}], "unpaired_electrons_tried_in_either_method": [0, 2, 4], "starts": {"HSE06": 3, "r²SCAN": 16}, "largest_force_ev_per_angstrom": 0.02, "relaxed_positions_of_atoms_that_moved_over_0.15_angstrom": {"Ga12": [3.24, 8.28, 0.38], "In20": [4.43, 6.81, 5.65], "In23": [0.86, 10.54, 9.1], "In25": [3.31, 0.96, 1.19], "In28": [4.24, 10.15, 9.18], "O31": [6.82, 5.75, 10.16], "O32": [5.88, 8.42, 9.59], "O36": [9.43, 7.59, 11.16], "O39": [2.49, 9.88, 10.5], "O49": [0.19, 6.97, 9.6], "O53": [-0.16, 6.16, 2.13], "O55": [0.73, 6.05, 5.1], "O59": [4.21, 8.71, 6.84], "O70": [3.99, 6.45, -0.02], "O74": [1.8, 7.71, 1.4], "O77": [-0.35, 10.11, 10.74], "O79": [1.66, 1.43, 10.46], "O80": [2.75, 6.56, 7.37], "O88": [5.14, 0.76, 0.14], "O89": [1.19, 4.36, 0.01], "Zn92": [2.23, 3.11, 9.67], "Zn96": [2.87, 4.94, 0.82], "Zn98": [6.67, 6.78, 8.44], "Zn104": [0.35, 7.81, 5.87], "Zn105": [1.66, 7.55, 8.62], "Ru106": [4.1, 7.54, 8.7]}}]}